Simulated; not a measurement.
{"formula": "La2ZrNi9", "space_group": "R-3m", "property": "relaxed structure and formation energy", "method": {"name": "r²SCAN", "program": "dft", "known_error": "On alloys and other crystals with few anions or none in our tests, it missed measured formation enthalpies by 0.05 eV per atom and volumes by 1.5% on average. Its competing phases and elements may have used any of our builds. Put on one zero, their energies agreed within 0.13 meV per atom in nine of ten, but about one magnetic run in fifty ended in another state."}, "notes": ["A learned potential took the relaxation's first steps, and DFT finished it. No distortion of lower symmetry was looked for, except any that an order of spins or orbitals brings, so the crystal may be unstable against one.", "The hull is built from a list of measured and predicted phases of these elements, in the same method. Most of those were relaxed by a learned potential and then loosely by DFT, which in a few left the potential's cell as it was.", "In our tests the cohesive energies of 22 transition metals missed by 0.4 eV per atom on average, and a compound carries its elements' errors in proportion.", "The states at the Fermi level are averaged over about 0.1 eV.", "A label such as Ni1 counts that element's sites, in the structure's order.", "Our list of phases has no other structure of this formula, so none was compared."], "values": {"formation_energy_eV_per_atom": -0.25, "energy_above_hull_meV_per_atom": 73, "cohesive_energy_eV_per_atom": 4.87, "band_gap_eV": 0.0, "states_at_fermi_level_per_eV_per_atom": 0.75, "unenhanced_sommerfeld_coefficient_mJ_per_K2_per_mol_of_atoms": 1.76, "density_g_per_cm3": 8.67, "volume_Å3_per_atom": 14.31, "magnetic_order": "none", "dimensions_of_bonding": 3, "is_polar": false, "nearest_neighbours_Å": {"Ni–Ni": 2.4, "Zr–Ni": 2.81, "La–Ni": 2.85}, "neighbours": {"La": "12 Ni (6 at 2.85, 3 at 2.91 and 3 at 3.32 Å), 3 La at 3.20 Å and 1 Zr at 3.43 Å", "Zr": "18 Ni (6 at 2.81 and 12 at 3.12 Å) and 2 La at 3.43 Å", "Ni1": "6 Ni at 2.64 Å and 6 La at 2.91 Å [icosahedron]", "Ni2": "9 Ni (3 at 2.40, 3 at 2.41 and 3 at 2.81 Å) and 3 Zr at 2.81 Å", "Ni3": "7 Ni at 2.40 to 2.64 Å, 3 La (2 at 2.85 and 1 at 3.32 Å) and 2 Zr at 3.12 Å [icosahedron]"}, "lowest_mixture_of_other_formulas": [{"formula": "La2Ni7", "space_group": "P6_3/mmc", "share_of_atoms": 0.441, "formation_energy_eV_per_atom": -0.257, "structure_is_from": "the Materials Project"}, {"formula": "ZrNi3", "space_group": "P6_3/mmc", "share_of_atoms": 0.333, "formation_energy_eV_per_atom": -0.441, "structure_is_from": "the Materials Project"}, {"formula": "La7Ni16", "space_group": "I-42m", "share_of_atoms": 0.226, "formation_energy_eV_per_atom": -0.278, "structure_is_from": "the Materials Project"}], "energy_above_that_mixture_meV_per_atom": 73}, "structure": {"cell": {"a": 4.864, "c": 25.154}, "sites": [["La", "6c", 0, 0, 0.1363], ["Zr", "3a", 0, 0, 0], ["Ni", "3b", 0, 0, 0.5], ["Ni", "6c", 0, 0, 0.3329], ["Ni", "18h", 0.166, 0.834, 0.4108]], "relaxed_in": "r²SCAN", "before_relaxation": {"source": "a calculated one from the Alexandria database", "space_group": "R-3m", "cell": {"a": 4.92, "c": 25.249}, "sites": [["La", "6c", 0, 0, 0.1366], ["Zr", "3a", 0, 0, 0], ["Ni", "3b", 0, 0, 0.5], ["Ni", "6c", 0, 0, 0.333], ["Ni", "18h", 0.1662, 0.8338, 0.4114]]}}, "notes_on_the_results": {"notes": ["The formation energy is relative to double hcp La, ω-Zr (lower in r²SCAN than its usual form) and ferromagnetic fcc Ni.", "No lower state came from starting with parallel or opposed spins."]}, "run_times": {"relaxation_and_ground_state": ["The learned potential PET-OMat, first guess at the structure, which DFT may not use (12 atoms): 10 s on 4 vCPUs (AMD EPYC).", "r²SCAN single point, 9 runs (12 atoms): from 14 s (196 k-points, light settings) to 51 s (196 k-points, spin-polarised, light settings) on 4 vCPUs (Intel Xeon), summing to 4.5 min.", "r²SCAN single point, 2 runs (spin-polarised, light settings): 29 s (24 atoms, 98 k-points) and 40 s (12 atoms, 196 k-points) on 16 vCPUs (Intel Xeon).", "r²SCAN relaxation (12 atoms, 256 k-points, 6 steps): 13 s on 16 vCPUs (Intel Xeon).", "r²SCAN single point with band energies (12 atoms, 256 k-points, bands at 150 k-points): 15 s on 16 vCPUs (Intel Xeon).", "Together these used 45 vCPU-minutes."]}}